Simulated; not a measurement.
{"formula": "Rb2EuP2O7", "space_group": "C2/c", "property": "magnetic ordering temperature, exchange couplings and magnons", "method": {"name": "r²SCAN+U (U = 5.4 eV on Eu) linear response, with a classical Monte Carlo", "program": "The DFT code and UppASD 6.0.2", "known_error": "In our tests its ordering temperature was within a fifth of the measured one for two antiferromagnetic insulators of Eu, but up to nearly twice it for two ferromagnetic ones and for MnF₂, and 14 to 41% too low for 9 of 12 insulators of 3d elements."}, "notes": ["These values belong to the calculated collinear order, which may well not be the real one, and another order would have others.", "The spins are turned slightly, with all the electrons free to relax, and the energy is mapped on E = −Σ J e·e over pairs of unit vectors, so a positive J favours parallel spins.", "The response is on a k-mesh of 50 points, with 252 empty bands and a smearing of 0.05 eV.", "The remaining notes are on the crystal's structure and ground state.", "r²SCAN can make the volume of a compound of divalent Eu 5% too small.", "r²SCAN puts europium's filled 4f states too high, so the real gap may be much wider than r²SCAN's.", "r²SCAN can choose the wrong magnetic order, or give one to a crystal that really has none."], "caution": "Some of these results are doubtful; see the notes after them.", "values": {"curie_temperature_K": null}, "structure": {"cell": {"a": 10.293, "b": 5.885, "c": 13.464, "beta": 107.07}, "sites": [["Rb", "8f", 0.1488, 0.2186, 0.6662], ["Eu", "4c", 0.25, 0.25, 0], ["P", "8f", 0.0269, 0.274, 0.3649], ["O", "4e", 0, 0.157, 0.25], ["O", "8f", 0.1009, 0.4973, 0.3642], ["O", "8f", 0.1148, 0.3055, 0.1233], ["O", "8f", 0.1106, 0.0941, 0.436]], "relaxed_in": "r²SCAN", "starting_structure": "a guess, made by putting other elements into another crystal's structure, and relaxing or resizing it with learned potentials"}, "ground_state": {"method": "r²SCAN", "program": "dft", "energy_above_hull_meV_per_atom": 0, "magnetic_order": "ferromagnetic", "kind_of_order_is_decided_in_this_method": false}, "notes_on_the_results": {"notes": ["In this calculation it is an insulator. Its spins are Eu 6.99 μB, with what they induce around them.", "No coupling reaches 0.01 meV, so its spins are as good as free, and there are no values.", "In our tests this response put near neighbours' couplings up to about 4 meV too far in favour of the order that it started from. With couplings as weak as these, that can decide whether the order is stable, and raise its temperature and its magnons' energies and speeds.", "The remaining notes are on the crystal's structure and ground state.", "The magnetic order is undecided, since the lowest states are too close to rank with confidence.", "The gap depends on the order: in r²SCAN and on the same k-points, another state, with opposed spins and no net moment, has a gap that is 0.06 eV wider."]}, "run_times": {"this_property": ["r²SCAN+U single point (24 atoms, 50 k-points, spin-polarised, light settings): 12 s on 16 vCPUs (Intel Xeon).", "r²SCAN+U single point with exchange couplings (24 atoms, 50 k-points, spin-polarised): 4.8 min on 16 vCPUs (Intel Xeon).", "Together these used 81 vCPU-minutes."]}}